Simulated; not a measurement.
{"title": "Selective deposition: binding and first reactions of Mo(CO)₆ [hexacarbonylmolybdenum] on Si(100)-(2×1), with one OH and one H on each dimer, and every OH on the same side of the row", "notation": "A star marks what is bound to the surface. CO is carbonyl.", "series": [{"series": "Selective deposition: Mo(CO)₆ [hexacarbonylmolybdenum] on each surface", "what_changes": "the surface"}, {"series": "Selective deposition: each precursor on Si(100)-(2×1), with one OH and one H on each dimer, and every OH on the same side of the row", "what_changes": "the precursor"}], "method": {"slab": "The slab was cut from the bulk crystal, with 7 atomic layers and an H-capped back. The lowest 2 layers and their H are held. The best arrangements from annealing with the learned potential PET-MAD-S were at most 0.01 eV lower in DFT. For this record DFT relaxed all but the 32 held atoms of the slab's 84 (Si₅₆H₂₄O₄), in a periodic cell of 10.87 by 10.87 Å at 90° (1.18 nm²) that is 32.5 Å high.", "dft": "Plane-wave PAW DFT, with a cutoff of 540 eV (around which the plane waves fade out), a 2×2 mesh of k-points shifted from Γ by 0.5 and 0.5 of a step, Gaussian smearing of 0.01 eV and a dipole correction. Each gas is one molecule in a box, at the same cutoff. Structures were converged on r²SCAN+rVV10's own forces, to 0.03 eV/Å unless a doubt says otherwise, by our optimiser, in which a learned potential only chooses the next point. Each energy is then a single point with a search for lower electronic states, magnetic ones included. The values in HSE06-D3(BJ), optB88-vdW, rev-vdW-DF2 and ωB97M-V are such single points on r²SCAN+rVV10's structures, and not those methods' own minima or saddles.", "search_for_poses": "Poses of the whole molecule were proposed by the learned potential PET-MAD-S 1.6.0 and another learned potential, from 240 starts and by brief heating. DFT relaxed 6 of the lowest. The bound state is the lowest that stayed whole, of those and of the reactions' own starts, and a lower one may exist.", "search_for_reactions": "The sorts of reaction were chosen by rule, from the molecule's groups and the face's sites. Each was searched with the potential PET-MAD (PET-MAD-S 1.6, learned from r²SCAN without spin), with D3(BJ) added, from many docked starts at a few sites of each kind and from the lowest poses, by climbing from half-made bonds and by driving them. A second search with a learned potential proposed further paths. DFT followed the likeliest paths of the likeliest sorts, going by their tops and by how firmly their products are held. A product is its own path's, and a lower one may lie at another site. A saddle has a negative curvature in DFT, and was followed down on both sides. No barrier was searched for between the gas, the bound state and a path's own start. A lower path, or another reaction altogether, may exist.", "warnings": "The optimiser's points go through the program's interface for dynamics, which can warn of a trajectory's energy whenever the search jumps to an unrelated structure. A real change of electronic state at a given structure shows against its single point, and is then listed as a doubt.", "states": "All of these are r²SCAN+rVV10's, unless a key names another method. An atom's number is its place in the cell, and a bonded neighbour is any atom within about 1.3 times the sum of the covalent radii, which at a saddle can be a mere contact. Energies count from the surface before the step, with any arriving gas far away. An imaginary wavenumber is from DFT's curvature along a direction that the optimiser's model gave, so its size is a lower limit. Bader's charges are left out where their basins were doubtful, and on a slab with covalent bonds between like atoms, where their signs can mislead. Löwdin's are on another scale, and are too positive by the electrons that their orbitals miss, as their mean shows. A slab's gap and edges are those of the whole thin slab at its k-points, surface states and underside included, so they aren't the material's own. Those points omit Γ, so they can overstate even the slab's gap, and serve only to compare states. Where a molecule has no bound empty level, its LUMO is a state of its box. The dipole is the whole cell's, and is positive where its positive end is on top. Lists of vibrations hold the other atoms still, and so can give a smaller imaginary one. Positions are those of the molecule and the atoms that hold it, with the vacuum along +z."}, "known_errors": ["This method's transition states missed our check against measurements: r²SCAN+rVV10 put 18 of 19, mostly of small molecules on silicon and metals, lower against the gas than experiments do, and was off by 0.38 eV on average (76% of their mean size, or 3.7 decades in a rate at 250 °C), and rev-vdW-DF2 by 0.30 eV (59%). A second check judged r²SCAN+rVV10's mean errors by pass marks that we fixed beforehand. Its measurements are mostly of small molecules, and its desorptions mostly of weakly bound ones, near 200 K. The 55 free-energy barriers to desorption from metals were 22% off, mostly too high, which passes, but is no better than guessing one value for all (rev-vdW-DF2 was 30% off, mostly too low, and misses). Without Au and Ag r²SCAN+rVV10's error is 32%, which would miss. The 31 on bare oxides and graphite were 18% off, which passes (rev-vdW-DF2 was 29% off, and misses). The 20 prefactors of desorption were 1.5 decades off, mostly too high, which only just passes, but is no better than guessing one value for all. The 16 free-energy barriers to a first reaction on metals were 26% off, mostly too low, which misses (rev-vdW-DF2 was 26% off, mostly too low, and misses). The 14 free-energy barriers to a layer's decomposition on metals were 51% off, mostly too high, which misses, and is no better than guessing one value for all (rev-vdW-DF2 was 50% off, and misses). The worst was four times too high, in a perfect layer that left its fragments no free site, and 3 more layers gave no value. The 10 chances that a precursor reacts at a collision were 4.2 decades off, too high in 8, which misses, and is no better than guessing one value for all (rev-vdW-DF2 was 4.0 decades off, too high in 8, and misses). About half of those references are our estimates from the dose that saturates a face, whereas the calculation is for its best site. The 12 chances that H₂ or CH₄ reacts at a collision with a metal were 1.6 decades off, too high in 12, which passes (rev-vdW-DF2 was 1.0 decades off, too high in 10, and passes). The 43 full layers' densities were 27% off, which misses. On metals the outcome was right for 42 of 43 molecules that react on heating, and 18 of 27 that leave whole, which misses. Another 5 of its slowest cases hadn't ended. No rate was checked for a precursor of Mo, Ru or Hf, on a native oxide, or for any precursor on a layer.", "In r²SCAN+rVV10, 39 bound states moved by 0.02 eV on average (1% of the binding), and by 0.2 eV at most. The tops of 34 fastest reactions moved by 0.11 eV (11% of the barrier): four were lower by 0.1 to 0.5 eV, and three were higher, the worst by 0.8 and 1.2 eV. Once a slower reaction's top fell by 0.5 eV, which made it the fastest. Both searches share their potentials and their rules for sites, so they can miss the same path.", "Outside the rates, energies are electronic ones, extrapolated to no smearing, with no zero-point, thermal or entropy terms and no spin–orbit coupling. They hold for this slab and coverage, and the slab's size wasn't varied for this case.", "The face is one ideal slab, without steps, defects or impurities other than any that its description names, and it carries one such molecule in each cell.", "These are calculated steps on ideal slabs, and no forecast of whether or where a film grows, even where the methods agree. A rule that we built on such steps called 22 of 50 published cases of selective deposition rightly (44%), where always saying “no selectivity” gets 25."], "binding": {"value": {"quantity": "adsorption energy, which is negative where it binds. With its sign turned it's the barrier to desorption, if none lies in the way of adsorption", "eV": {"r²SCAN+rVV10": -0.49, "HSE06-D3(BJ)": -0.57, "optB88-vdW": -0.61, "rev-vdW-DF2": -0.41, "ωB97M-V": -0.58}, "agreement": "The slab's 5 methods with dispersion agree on the sign, and span 0.20 eV, or 41% of r²SCAN+rVV10's value."}, "relaxed_poses_above_the_lowest_in_r²SCAN+rVV10_eV": "0.00, 0.01, 0.01, 0.01, 0.01, 0.02. These are the relaxations' own energies, before any search for a lower magnetic state.", "held_by": "no bond or hydrogen bond, going by distances", "shortest_distances_Å": {"its O to the face's Si": 3.04}, "states": {"the surface alone": {"bonded_neighbours_Å": {"Si45": "Si38 2.35, Si53 2.35, Si54 2.35, Si33 2.37", "Si48": "Si36 2.35, Si49 2.35, Si56 2.36, Si33 2.37"}, "loewdin_charges_e": {"Si45": 0.02, "Si48": -0.06, "mean of all atoms": 0.04}, "gap_eV": {"r²SCAN+rVV10": 1.54, "HSE06-D3(BJ)": 1.99}, "band_edges_from_the_vacuum_eV": {"r²SCAN+rVV10": {"highest_filled": -4.92, "lowest_empty": -3.38}, "HSE06-D3(BJ)": {"highest_filled": -5.22, "lowest_empty": -3.23}}, "dipole_e_Å": 0.22}, "the free molecule": {"bonded_neighbours_Å": {"Mo85": "C94 2.05, C86 2.05, C92 2.05, C90 2.05, C88 2.05, C96 2.05", "O87": "C86 1.14"}, "loewdin_charges_e": {"Mo85": 0.33, "O87": -0.14, "mean of all atoms": 0.07}, "homo_lumo_gap_eV": {"r²SCAN+rVV10": 3.91, "HSE06-D3(BJ)": 4.64}}, "the bound molecule": {"bonded_neighbours_Å": {"Si45": "Si38 2.35, Si53 2.35, Si54 2.35, Si33 2.38", "Si48": "Si36 2.37, Si56 2.37, Si49 2.37, Si33 2.39", "Mo85": "C94 2.03, C86 2.04, C92 2.06, C96 2.06, C90 2.06, C88 2.07", "O87": "C86 1.14"}, "loewdin_charges_e": {"Si45": 0.03, "Si48": -0.01, "Mo85": 0.35, "O87": -0.14, "mean of all atoms": 0.04}, "gap_eV": {"r²SCAN+rVV10": 1.55, "HSE06-D3(BJ)": 1.99}, "dipole_e_Å": 0.22}}, "vibrations": {"method": "r²SCAN+rVV10, harmonic, with imaginary wavenumbers written as negative", "moving_atoms": "C6MoO6", "zero_point_energy_less_the_reactants_eV": 0.02, "wavenumbers_per_cm": [2163, 2077, 2070, 2053, 2039, 1967, 623, 620, 611, 530, 529, 522, 482, 481, 480, 433, 420, 406, 393, 386, 380, 342, 341, 338, 146, 116, 95, 92, 80, 75, 68, 64, 59, 43, 38, 34, 17, 13, 9]}, "positions_Å": "Si33 0.01 5.42 12.51; Si36 2.71 2.73 12.28; Si38 -2.73 8.17 12.27; Si45 -1.43 6.86 13.73; Si48 1.43 4.01 13.81; Si49 3.27 4.96 14.97; Si53 -3.23 5.93 14.91; Si54 -0.49 8.67 14.92; Si56 0.47 2.18 14.97; Mo85 -0.74 6.01 19.14; C86 -0.20 5.62 17.20; O87 0.05 5.43 16.11; C88 0.65 4.60 19.76; O89 1.42 3.83 20.09; C90 -2.15 4.53 18.99; O91 -2.92 3.69 18.87; C92 0.73 7.45 19.21; O93 1.55 8.24 19.22; C94 -2.06 7.39 18.45; O95 -2.80 8.17 18.05; C96 -1.29 6.41 21.08; O97 -1.61 6.63 22.15"}, "reactions": [{"sort": "loss of its CO to the gas", "equation": "Mo(CO)₆ → Mo(CO)₅* + CO", "reacting_bonds": {"where_the_path's_search_began": "at an OH bonded to one Si", "bonds_to_form": ["Mo85–O83"], "bonds_to_break": ["Mo85–C88"]}, "outcome": "One saddle was found on the path.", "values": [{"quantity": "barrier, from the bound molecule to the highest saddle", "eV": {"r²SCAN+rVV10": 1.32, "HSE06-D3(BJ)": 1.36, "optB88-vdW": 1.29, "rev-vdW-DF2": 1.29, "ωB97M-V": 1.42}, "agreement": "The slab's 5 methods with dispersion span 0.13 eV, or 10% of r²SCAN+rVV10's value."}, {"quantity": "energy of the highest saddle, from the reactants apart", "eV": {"r²SCAN+rVV10": 0.83, "HSE06-D3(BJ)": 0.79, "optB88-vdW": 0.68, "rev-vdW-DF2": 0.89, "ωB97M-V": 0.84}, "agreement": "The slab's 5 methods with dispersion agree on the sign, and span 0.21 eV, or 25% of r²SCAN+rVV10's value."}, {"quantity": "reaction energy with all the products on the surface, from the reactants apart", "eV": {"r²SCAN+rVV10": 0.41, "HSE06-D3(BJ)": 0.3, "optB88-vdW": 0.27, "rev-vdW-DF2": 0.5, "ωB97M-V": 0.29}, "agreement": "The slab's 5 methods with dispersion agree on the sign, and span 0.23 eV, or 56% of r²SCAN+rVV10's value."}, {"quantity": "reaction energy with the by-product in the gas, from the reactants apart", "eV": {"r²SCAN+rVV10": 0.59, "HSE06-D3(BJ)": 0.49, "optB88-vdW": 0.45, "rev-vdW-DF2": 0.63, "ωB97M-V": 0.44}, "agreement": "The slab's 5 methods with dispersion agree on the sign, and span 0.19 eV, or 32% of r²SCAN+rVV10's value."}, {"quantity": "desorption energy of the by-product, which includes the surface's relaxation afterwards, with no barrier searched for", "eV": {"r²SCAN+rVV10": 0.18, "HSE06-D3(BJ)": 0.19, "optB88-vdW": 0.19, "rev-vdW-DF2": 0.13, "ωB97M-V": 0.14}, "agreement": "The slab's 5 methods with dispersion agree on the sign, and span 0.06 eV, or 33% of r²SCAN+rVV10's value."}], "states": [{"state": "the path's start", "is": "a minimum", "energy_eV": -0.43, "lengths_Å": {"Mo85–O83": 3.89, "Mo85–C88": 2.04}, "bonded_neighbours_Å": {"O83": "H84 0.96, Si56 1.68", "Mo85": "C88 2.04, C86 2.05, C92 2.05, C96 2.05, C90 2.06, C94 2.06", "C88": "O89 1.14, Mo85 2.04"}, "loewdin_charges_e": {"O83": -0.74, "Mo85": 0.34, "C88": 0.23, "mean of all atoms": 0.04}, "gap_eV": {"r²SCAN+rVV10": 1.54, "HSE06-D3(BJ)": 1.99}, "dipole_e_Å": 0.06}, {"state": "the saddle", "is": "a saddle", "energy_eV": 0.83, "lengths_Å": {"Mo85–O83": 2.75, "Mo85–C88": 2.75}, "angles_deg": {"C88–Mo85–O83": 61}, "imaginary_wavenumber_per_cm": 129, "bonded_neighbours_Å": {"O83": "H84 0.97, Si56 1.68", "Mo85": "C94 1.94, C86 2.04, C92 2.05, C96 2.05, C90 2.05", "C88": "O89 1.13"}, "loewdin_charges_e": {"O83": -0.74, "Mo85": 0.4, "C88": 0.2, "mean of all atoms": 0.04}, "gap_eV": {"r²SCAN+rVV10": 1.53, "HSE06-D3(BJ)": 1.98}, "dipole_e_Å": -0.27}, {"state": "the path's end", "is": "a minimum", "energy_eV": 0.41, "lengths_Å": {"Mo85–O83": 2.34, "Mo85–C88": 3.73}, "bonded_neighbours_Å": {"O83": "H84 0.98, Si56 1.69, Mo85 2.34", "Mo85": "C94 1.96, C86 2.02, C90 2.05, C92 2.05, C96 2.05, O83 2.34", "C88": "O89 1.12"}, "loewdin_charges_e": {"O83": -0.72, "Mo85": 0.39, "C88": 0.26, "mean of all atoms": 0.04}, "gap_eV": {"r²SCAN+rVV10": 1.52, "HSE06-D3(BJ)": 1.97}, "dipole_e_Å": -0.46}, {"state": "the surface after the step", "is": "a minimum", "lengths_Å": {"Mo85–O83": 2.29}, "bonded_neighbours_Å": {"O83": "H84 0.98, Si56 1.70, Mo85 2.29", "Mo85": "C94 1.96, C86 2.01, C92 2.05, C90 2.05, C96 2.06, O83 2.29"}, "loewdin_charges_e": {"O83": -0.71, "Mo85": 0.39, "mean of all atoms": 0.04}, "gap_eV": {"r²SCAN+rVV10": 1.54, "HSE06-D3(BJ)": 1.99}, "band_edges_from_the_vacuum_eV": {"r²SCAN+rVV10": {"highest_filled": -5.99, "lowest_empty": -4.44}, "HSE06-D3(BJ)": {"highest_filled": -6.28, "lowest_empty": -4.29}}, "dipole_e_Å": -0.48}, {"state": "the leaving gas", "is": "a molecule of CO", "bonded_neighbours_Å": {"C88": "O89 1.13"}, "loewdin_charges_e": {"C88": 0.27, "mean of all atoms": 0.09}, "homo_lumo_gap_eV": {"r²SCAN+rVV10": 7.82, "HSE06-D3(BJ)": 9.19}}], "vibrations_at_its_top": {"method": "r²SCAN+rVV10, harmonic, with imaginary wavenumbers written as negative", "moving_atoms": "C6H2MoO7", "zero_point_energy_less_the_reactants_eV": -0.01, "wavenumbers_per_cm": [3664, 3567, 2143, 2094, 2044, 2019, 2004, 1986, 957, 866, 645, 630, 610, 602, 560, 548, 544, 497, 483, 438, 419, 411, 398, 388, 385, 380, 368, 342, 284, 249, 202, 164, 108, 99, 95, 87, 85, 81, 74, 72, 63, 55, 48, 36, 28, 18, 15, -125]}, "positions_Å": {"the saddle": "Si56 11.39 2.21 14.93; O83 11.00 2.69 16.49; H84 10.72 3.62 16.58; Mo85 11.72 2.94 19.14; C86 10.80 1.15 18.76; O87 10.30 0.14 18.55; C88 10.72 5.14 17.84; O89 10.52 6.20 18.17; C90 13.50 2.18 18.44; O91 14.53 1.75 18.21; C92 10.05 3.60 20.12; O93 9.16 3.92 20.76; C94 12.27 2.30 20.89; O95 12.60 1.92 21.92; C96 12.79 4.63 19.56; O97 13.45 5.52 19.85", "the surface after the step": "Si56 11.45 2.28 14.90; O83 11.26 3.07 16.39; H84 11.88 3.82 16.47; Mo85 10.68 2.53 18.54; C86 10.57 0.54 18.28; O87 10.44 -0.61 18.25; C90 12.68 2.33 18.98; O91 13.79 2.20 19.23; C92 8.70 2.70 18.06; O93 7.59 2.77 17.81; C94 10.21 2.17 20.41; O95 9.93 1.96 21.51; C96 10.75 4.54 19.03; O97 10.78 5.62 19.38"}}], "rates": {"about": "Rates are by transition-state theory, from each named method's energies on r²SCAN+rVV10's structures, with a value for each temperature. The spread is the range of the methods' logarithms. rev-vdW-DF2 and optB88-vdW are close kin, so their agreement shows little. Gases are ideal, with their translation, rigid rotation, symmetry number and spin. Calculated vibrations are r²SCAN+rVV10's harmonic ones, of the whole molecule and of the surface's light atoms that it engages. A small imaginary one counts as real, and any under 50 cm⁻¹ is raised to that. Every site is taken to cover 0.2 nm², to match the calculated one, to ignore its neighbours and to trap each molecule that strikes it while it's empty. Desorption follows from that by detailed balance. “At once” marks a constant over kT/h, about 10¹³ s⁻¹, where this theory fails and no spread is given. A reaction's rate is how fast an unreacted site is converted for good, if that were its only reaction. A product can fall back until its by-product leaves, or until a further step uses it up, which is assumed to take a second. Only the time that a site spends unreacted is counted, so a rate can exceed that step's. The rate includes the wait for a molecule, so it can't exceed the collisions, and methods that all reach that limit may still differ on the barrier. Tunnelling, other conformers and a weakly bound molecule's free gliding are left out, so the spread isn't the whole error. These are single steps on an ideal face, and not rates of growth.", "celsius": [150, 250, 350, 450], "gas_pressure_Pa": 10, "log10_collisions_with_a_site_per_second": [4.2, 4.2, 4.1, 4.1], "the_whole_molecule": {"vibrations": "calculated", "entropy_of_adsorption_J_per_mol_K_at_250_C_and_1_bar": -173, "desorption": {"log10_rate_constant_per_second": {"r²SCAN+rVV10": [12.4, "at once", "at once", "at once"], "rev-vdW-DF2": ["at once", "at once", "at once", "at once"], "optB88-vdW": [11.0, 12.2, 12.9, "at once"], "HSE06-D3(BJ)": [11.4, 12.5, "at once", "at once"], "ωB97M-V": [11.3, 12.4, "at once", "at once"]}}, "log10_share_of_sites_taken_if_it_did_not_react": {"r²SCAN+rVV10": [-8.2, -9.1, -9.8, -10.2], "rev-vdW-DF2": [-9.2, -10.0, -10.4, -10.8], "optB88-vdW": [-6.8, -8.0, -8.8, -9.4], "HSE06-D3(BJ)": [-7.2, -8.4, -9.1, -9.6], "ωB97M-V": [-7.1, -8.3, -9.0, -9.6], "spread": [2.4, 2.0, 1.6, 1.4]}}, "reactions": [{"equation": "Mo(CO)₆ → Mo(CO)₅* + CO", "vibrations": "calculated", "over_its_transition_state_from_the_bound_molecule": {"log10_prefactor_per_second_at_250_C": 12.8, "arrhenius_activation_energy_eV_at_250_C": {"r²SCAN+rVV10": 1.3, "rev-vdW-DF2": 1.27, "optB88-vdW": 1.27, "HSE06-D3(BJ)": 1.34, "ωB97M-V": 1.4}, "log10_rate_constant_per_second": {"r²SCAN+rVV10": [-2.7, 0.2, 2.3, 3.7], "rev-vdW-DF2": [-2.3, 0.6, 2.5, 3.9], "optB88-vdW": [-2.3, 0.6, 2.6, 4.0], "HSE06-D3(BJ)": [-3.1, -0.1, 2.0, 3.5], "ωB97M-V": [-3.9, -0.7, 1.5, 3.0], "spread": [1.6, 1.3, 1.1, 1.0]}}, "log10_reverse_rate_constant_per_second": {"r²SCAN+rVV10": [7.4, 8.4, 9.1, 9.5], "rev-vdW-DF2": [7.9, 8.8, 9.4, 9.8], "optB88-vdW": [7.6, 8.5, 9.1, 9.6], "HSE06-D3(BJ)": [6.7, 7.8, 8.6, 9.1], "ωB97M-V": [6.0, 7.3, 8.1, 8.7], "spread": [1.9, 1.5, 1.3, 1.1]}, "desorption_of_its_by_product": "at once", "log10_chance_that_a_colliding_molecule_reacts_before_it_leaves": {"r²SCAN+rVV10": [-15.1, -13.1, -11.6, -10.6], "rev-vdW-DF2": [-15.8, -13.6, -12.0, -10.9], "optB88-vdW": [-13.3, -11.6, -10.4, -9.5], "HSE06-D3(BJ)": [-14.6, -12.6, -11.2, -10.2], "ωB97M-V": [-15.2, -13.1, -11.7, -10.6], "spread": [2.5, 2.0, 1.6, 1.4]}, "log10_rate_per_site_per_second": {"r²SCAN+rVV10": [-10.9, -8.9, -7.5, -6.5], "rev-vdW-DF2": [-11.6, -9.4, -7.9, -6.8], "optB88-vdW": [-9.1, -7.4, -6.3, -5.4], "HSE06-D3(BJ)": [-10.4, -8.5, -7.1, -6.1], "ωB97M-V": [-11.0, -9.0, -7.6, -6.5], "spread": [2.5, 2.0, 1.6, 1.4]}}]}, "run_times": ["placing of the adsorbate's starts, by geometry alone: 3 s on 4 vCPUs (AMD EPYC).", "relaxations with a learned potential, and not DFT, 2 runs (97 atoms): 3 to 51 s each on one shared H100.", "anneals by molecular dynamics, and relaxations with a learned potential, and not DFT, 2 runs (95 to 97 atoms): 31 to 79 s each on one shared H100.", "search for poses with the learned potential PET-MAD-S 1.6.0 and D3 (97 atoms): 1,258 s on 16 vCPUs (AMD EPYC).", "r²SCAN+rVV10 relaxation, with the learned potential PET-MAD choosing the steps, 11 runs (84 to 97 atoms): 45 to 328 s each on 16 vCPUs (AMD EPYC, Intel Xeon).", "r²SCAN+rVV10 single point, with a search for lower electronic states, 9 runs (84 to 97 atoms): 60 to 428 s each on 16 vCPUs (AMD EPYC, Intel Xeon).", "r²SCAN+rVV10 relaxation of a molecule in the DFT code, with the learned potential PET-MAD choosing the steps, 2 runs (2 to 13 atoms): 53 to 85 s each on 8 vCPUs (AMD EPYC, Intel Xeon).", "r²SCAN+rVV10 single point of a molecule in the DFT code, with a search for lower electronic states, 2 runs (2 to 13 atoms): 46 to 59 s each on 8 vCPUs (AMD EPYC, Intel Xeon).", "search for the step's paths with the learned potential PET-MAD and D3(BJ) (97 atoms): 2,720 s on 16 vCPUs (AMD EPYC).", "first guesses at the step's saddles with the learned potential PET-MAD and D3(BJ) (97 atoms): 429 s on 16 vCPUs (AMD EPYC).", "searches for saddles and their ends with a learned potential, and not DFT, 3 runs (97 atoms): 7 to 111 s each on one shared H100.", "turning groups about their bonds, with no energies: 2 s on 4 vCPUs (Intel Xeon).", "checks of the proposed structures with the learned potential PET-MAD and D3(BJ) (97 atoms): 231 s on 8 vCPUs (AMD EPYC).", "r²SCAN+rVV10 search for saddles and their ends in the DFT code, with the learned potential PET-MAD choosing the steps (97 atoms): 2,136 s on 32 vCPUs (Intel Xeon).", "rev-vdW-DF2 single point of a molecule in the DFT code, with a search for lower electronic states, 2 runs (2 to 13 atoms): 25 to 33 s each on 8 vCPUs (AMD EPYC, Intel Xeon).", "optB88-vdW single point of a molecule in the DFT code, with a search for lower electronic states, 2 runs (2 to 13 atoms): 25 to 36 s each on 8 vCPUs (AMD EPYC, Intel Xeon).", "HSE06-D3(BJ) single point of a molecule in the DFT code, with a search for lower electronic states (13 atoms): 9 s on one H200.", "ωB97M-V single point of a molecule in the DFT code, with a search for lower electronic states (13 atoms): 17 s on one H200.", "HSE06-D3(BJ) single point of a molecule in the DFT code, with a search for lower electronic states (2 atoms): 31 s on 8 vCPUs (Intel Xeon).", "ωB97M-V single point of a molecule in the DFT code, with a search for lower electronic states (2 atoms): 89 s on 8 vCPUs (Intel Xeon).", "rev-vdW-DF2 single point, with a search for lower electronic states, 2 runs (84 to 97 atoms): 84 to 87 s each on 16 vCPUs (AMD EPYC, Intel Xeon).", "optB88-vdW single point, with a search for lower electronic states, 2 runs (84 to 97 atoms): 70 to 156 s each on 16 vCPUs (Intel Xeon).", "HSE06-D3(BJ) single point, with a search for lower electronic states, 2 runs (84 to 97 atoms): 476 to 489 s each on 16 vCPUs (AMD EPYC, Intel Xeon).", "ωB97M-V single point, with a search for lower electronic states, 2 runs (84 to 97 atoms): 1,022 to 7,682 s each on 16 vCPUs (AMD EPYC, Intel Xeon).", "rev-vdW-DF2 single points on 4 structures in the DFT code, with a search for lower electronic states (97 atoms): 296 s on 16 vCPUs (AMD EPYC).", "optB88-vdW single points on 4 structures in the DFT code, with a search for lower electronic states (97 atoms): 599 s on 16 vCPUs (Intel Xeon).", "HSE06-D3(BJ) single points on 4 structures in the DFT code, with a search for lower electronic states (97 atoms): 1,485 s on 16 vCPUs (AMD EPYC).", "a run of the DFT code that needed more memory (95 atoms): 1,064 s on 16 vCPUs (AMD EPYC).", "ωB97M-V single points on 4 structures in the DFT code, with a search for lower electronic states (97 atoms): 8,444 s on 32 vCPUs (Intel Xeon).", "r²SCAN+rVV10 force constants by finite differences in the DFT code, 7 runs (84 to 97 atoms): 264 to 1,771 s each on 16 vCPUs (AMD EPYC, Intel Xeon).", "r²SCAN+rVV10 force constants by finite differences in the DFT code, 2 runs (2 to 13 atoms): 31 to 432 s each on 8 vCPUs (AMD EPYC)."]}